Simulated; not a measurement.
{"formula": "Mn4AlSiC2", "space_group": "P-6m2", "property": "plasma frequency and Fermi velocity", "method": {"name": "r²SCAN", "program": "The DFT code and BoltzTraP2 26.3.1", "known_error": "In our tests on 28 metals, its plasma frequencies missed the measured ones by 13% in the median and were mostly too high, most of all in the magnets Fe and FeSn, at 1.7 and 2.6 times the measured."}, "notes": ["BoltzTraP2 interpolated the bands from 312 irreducible k-points. The sums over the Fermi surface are at 300 K, without spin–orbit coupling. The plasma frequency is Drude's, unscreened. All electrons are taken to have one mean free path λ, which isn't calculated. Correlations that make electrons heavier are left out.", "These are the figures of the magnetic order that is given, and can change much with that order.", "The remaining notes are on the crystal's structure and ground state.", "r²SCAN can give a metal moments that are too large, or that the real one lacks, and can choose the wrong order."], "values": {"plasma_frequency_eV": 2.94, "rms_fermi_velocity_1e5_m_per_s": 3.01, "resistivity_times_mean_free_path_1e-16_ohm_m2": 19.2, "lowest_plasma_frequency_eV": 2.28, "highest_plasma_frequency_eV": 3.21, "resistivity_times_mean_free_path_along_best_axis_1e-16_ohm_m2": 16.3, "resistivity_times_mean_free_path_along_worst_axis_1e-16_ohm_m2": 30.2}, "structure": {"cell": {"a": 2.841, "c": 12.417}, "sites": [["Mn", "2g", 0, 0, 0.3466], ["Mn", "2h", "1/3", "2/3", 0.1695], ["Al", "1a", 0, 0, 0], ["Si", "1d", "1/3", "2/3", 0.5], ["C", "2i", "2/3", "1/3", 0.2553]], "relaxed_in": "r²SCAN", "starting_structure": "a calculated one from the Open Quantum Materials Database"}, "ground_state": {"method": "r²SCAN", "program": "dft", "energy_above_hull_meV_per_atom": 78, "magnetic_order": "antiferromagnetic"}, "notes_on_the_results": {"notes": ["The plasma frequency is 3.21 eV in the ab plane and 2.28 along c, with a root mean square of 2.94. On their own k-mesh, these sums have 0.39 states per eV and atom at the Fermi level.", "The resistivity times λ is 16.3 × 10⁻¹⁶ Ω m² in the ab plane and 30.2 along c, with a harmonic mean of 19.2."]}, "run_times": {"this_property": ["r²SCAN single point with band energies, 3 runs (8 atoms, 1,156 k-points, spin-polarised): from 13 s (bands at 111 k-points) to 20 s (bands at 320 k-points) on 16 vCPUs (AMD EPYC), summing to 51 s.", "BoltzTraP2, band interpolation and Boltzmann transport, 2 runs (8 atoms, 8 bands): 6 s (111 irreducible k-points) and 6 s (312 irreducible k-points) on 4 vCPUs (AMD EPYC).", "Together these used 14 vCPU-minutes."]}}